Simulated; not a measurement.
{"material": "amorphous In₃₈Sn₃₅Zn₂₇ oxide", "nominal_atomic_percent": {"In": 14.96, "O": 60.63, "Sn": 13.78, "Zn": 10.63}, "how_its_cells_were_made": "The learned potential PET-MAD-S 1.6 cooled 6 melts of about 102 atoms (starting temperature 3000 to 4100 K) at 65 to 800 K/ps, with its pressure corrected to DFT's, to 45% of their starting temperature, and then to 300 K in a few ps. VASP, in r²SCAN+rVV10 without spin, then relaxed each glass's atoms and volume at 0 K. Springs kept the hot anions from pairing. So fast a quench leaves more disorder than a real glass has, and the composition may really crystallise or unmix.", "cell": "Number 1 of 6. One cell's values scatter about the glass's.", "atoms_in_the_cell": {"In": 16, "O": 63, "Sn": 14, "Zn": 11}, "structure": {"method": "A learned potential's quench, last relaxed in r²SCAN+rVV10 by our DFT code.", "cubic_cell_side_angstrom": 11.037, "positions_angstrom": {"In": [[2.81, 8.48, 1.36], [0.11, 10.56, 1.85], [0.36, 1.07, 6.85], [5.64, 2.32, 9.53], [1.97, 0.27, 10.32], [8.18, 10.44, 7.97], [2.43, 8.4, 8.71], [4.78, 9.69, 4.43], [3.73, 2.8, 0.9], [4.29, 5.77, 9.42], [6.74, 1.67, 6.0], [5.8, 5.43, 1.18], [3.37, 1.64, 4.28], [5.92, 7.53, 6.94], [7.85, 5.72, 9.42], [8.64, 4.88, 6.36]], "O": [[5.28, 0.61, 4.77], [3.92, 7.17, 7.8], [8.01, 0.02, 6.04], [7.26, 6.09, 7.48], [9.73, 9.83, 0.38], [3.15, 7.92, 4.63], [7.36, 3.58, 9.77], [2.05, 10.3, 1.11], [0.58, 7.71, 0.82], [6.46, 9.2, 8.0], [3.43, 9.89, 6.34], [1.04, 4.18, 10.13], [5.32, 3.12, 5.45], [5.78, 3.33, 0.63], [0.45, 1.8, 4.85], [0.79, 6.71, 9.32], [9.45, 4.54, 8.62], [0.73, 8.74, 3.42], [0.27, 3.31, 7.12], [4.62, 3.95, 8.45], [9.54, 8.78, 8.35], [5.44, 1.18, 7.77], [3.53, 4.9, 0.16], [3.79, 1.56, 10.31], [4.55, 1.76, 2.54], [2.76, 10.74, 3.88], [0.63, 1.26, 0.59], [2.19, 5.01, 7.21], [8.89, 8.37, 5.31], [0.14, 10.07, 6.04], [4.42, 5.58, 5.78], [6.63, 9.64, 0.02], [1.81, 0.74, 8.31], [7.6, 2.18, 4.01], [9.77, 0.05, 3.24], [3.1, 7.39, 10.53], [7.57, 5.4, 4.59], [3.73, 10.04, 9.19], [9.65, 3.04, 2.17], [9.07, 6.99, 10.55], [1.41, 7.97, 6.71], [0.22, 5.19, 1.4], [2.38, 6.52, 2.14], [0.95, 9.5, 9.56], [6.85, 7.17, 2.25], [9.62, 2.72, 10.67], [2.69, 3.66, 4.67], [9.52, 6.67, 3.0], [9.85, 0.88, 8.16], [7.87, 4.89, 1.42], [6.06, 6.31, 10.34], [7.43, 1.2, 1.26], [7.97, 2.99, 7.04], [3.04, 1.89, 6.41], [9.85, 4.02, 4.77], [4.53, 8.71, 2.47], [10.38, 6.16, 6.81], [2.02, 3.26, 1.98], [1.21, 5.78, 4.54], [5.92, 7.96, 4.93], [6.84, 10.13, 3.23], [4.75, 5.22, 2.97], [7.58, 0.91, 9.45]], "Sn": [[1.66, 5.92, 0.12], [1.78, 9.48, 5.03], [3.65, 0.36, 7.62], [10.48, 8.38, 10.21], [2.67, 6.55, 5.98], [0.22, 3.18, 0.86], [10.34, 8.17, 6.62], [0.71, 3.79, 5.2], [8.87, 2.51, 8.78], [3.85, 3.75, 6.62], [0.35, 4.97, 8.32], [7.96, 3.03, 0.74], [6.38, 1.03, 2.97], [0.44, 6.83, 2.81]], "Zn": [[6.34, 8.96, 1.71], [8.63, 10.14, 4.45], [5.52, 9.59, 9.62], [8.92, 4.7, 3.19], [2.8, 4.76, 3.0], [8.55, 6.84, 1.31], [8.13, 10.84, 0.05], [7.75, 7.3, 4.12], [9.62, 1.89, 3.83], [4.74, 7.06, 3.55], [5.85, 4.66, 4.51]]}}, "density": {"method": "The volume that VASP's r²SCAN+rVV10 gave after the learned potential's quench.", "known_error": "It was 4% from the measured density (root mean square) in 45 oxide glasses and dense films.", "g_per_cm3": 6.45}, "thermal_conductivity": {"method": "Calculated by the harmonic theory of Allen and Feldman, in r²SCAN+rVV10 without spin, by our plane-wave PAW DFT code. That relaxed the cell's atoms again at its volume, to 0.003 eV/Å, and found its force constants by perturbation theory, at 500 eV and Γ. They were interpolated to 4×4×4 wavevectors, with the long-ranged forces of the Born charges. A mode's diffusivity sums its couplings to the others by the heat flux, and we gave that sum's delta function a Gaussian's standard deviation of 0.93 meV, which is four spacings of the lower half of the modes. The modes have Bose–Einstein statistics, and the structure is frozen at every temperature. Anharmonicity, the long free paths of sound waves, any electrons' heat and a film's interfaces are left out.", "known_error": "It usually reads low, and it failed its check on films. For about 55 bulk oxide glasses at room temperature, it gave a median 0.8 of the measured value, and 0.65 to 1.1 for eight in ten. About a quarter of those were measured as diffusivities, which we multiplied by our own heat capacities. For 19 oxide and nitride films the median was 0.8 too, but that range was 0.5 to 1.6, and it predicted the changes between one laboratory's films no better than assuming none. In–Zn and In–Ga–Zn oxides read 0.45 to 0.75, and no oxide of Hf or Zr could be checked. Other temperatures are nearly unchecked, and the cold values can be much lower still, as Si₃N₄'s was at 100 K.", "at_300_k_w_per_m_k": 0.776, "along_x_y_and_z_at_300_k_w_per_m_k": [0.763, 0.76, 0.805], "by_temperature_w_per_m_k": {"100 K": 0.446, "150 K": 0.58, "200 K": 0.671, "250 K": 0.733, "300 K": 0.776, "400 K": 0.828, "500 K": 0.856, "600 K": 0.873}}, "dielectric_response": {"method": "Perturbation theory in r²SCAN+rVV10 by our DFT code, on a shifted 2×2×2 mesh, with the ions' part from the harmonic modes at Γ. One soft mode can dominate that part in a cell.", "known_error": "These weren't themselves checked against measurements. In 356 oxide cells both constants were a median 2% above those of a method in VASP, whose static constant erred by about 25% against measured oxides. That one was 1.6 to 1.8 times too high for five of nine films with much La or Zr, and only 0.4 to 0.6 of the four highest measured constants, those of Nb₂O₅, SrTa₂O₆, LaLuO₃ and a bismuth borate.", "electronic_dielectric_constant": 4.43, "static_dielectric_constant": 14.7, "mean_born_charges_e": {"In": 3.3, "O": -2.1, "Sn": 3.97, "Zn": 2.19}}, "notes_on_the_results": {"remarks": ["3 of the 6 melts showed Bragg peaks at first, and ended amorphous only when cooled again, faster."]}, "run_times": ["r²SCAN+rVV10 relaxation, perturbation theory with a field and Allen–Feldman sums in our DFT code (104 atoms): 738 s on 16 vCPUs (AMD EPYC)."]}